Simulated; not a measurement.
{"formula": "ZrNi", "space_group": "Cmcm", "property": "relaxed structure and ground state", "method": {"name": "BEEF-vdW", "program": "VASP 6.6.1", "in_general": "The crystal is relaxed with density functional theory in VASP, a plane-wave PAW code, using BEEF-vdW, a nonlocal van der Waals functional that was trained on molecules, solids and surfaces, with spin. DFT starts from a learned potential's guess (PET-MAD or PET-OMat) where that lies near the starting structure, and from the starting structure too where the guess goes far. A few collinear magnetic orders are tried wherever a moment survives, and the relaxation keeps the starting symmetry unless such an order lowers it. All this is at 0 K, for perfectly ordered crystals, without zero-point energy, spin–orbit coupling or a Hubbard U. VASP gives the energies, forces and stresses, and our own optimiser moves the atoms and the cell, with the stress corrected for the finite cutoff."}, "values": {"volume_Å3_per_atom": 16.96, "density_g_per_cm3": 7.34, "formation_energy_eV_per_atom": -0.465, "band_gap_eV": 0.0, "magnetic_order": "none"}, "structure": {"cell": {"a": 3.303, "b": 10.016, "c": 4.102}, "sites": [["Zr", "4c", 0, 0.1395, 0.25], ["Ni", "4c", 0, 0.4164, 0.25]], "relaxed_in": "BEEF-vdW", "starting_structure": "a measured one from the Crystallography Open Database", "before_relaxation": {"space_group": "Cmcm", "cell": {"a": 3.268, "b": 9.937, "c": 4.101}, "sites": [["Zr", "4c", 0, 0.1391, 0.25], ["Ni", "4c", 0, 0.4183, 0.25]]}}, "measured": ["Measured at an unlisted temperature: a = 3.268 Å, b = 9.937 Å and c = 4.101 Å (Kirkpatrick et al., Acta Crystallographica 15, 252, 1962; COD 2310219). The relaxed volume is 1.9% larger. In the measured cell, the relaxed fractional coordinates put every atom within 0.02 Å of its measured place."], "notes_on_the_results": {"notes": ["Relaxed ZrNi: space group Cmcm, 4 atoms in the primitive cell, 16.96 Å³ per atom, 7.34 g/cm³", "Neighbours: Zr has 7 Ni (4 at 2.69, 1 at 2.77 and 2 at 2.78 Å) and 8 Zr (2 at 3.30, 4 at 3.44 and 2 at 3.47 Å). Ni has 2 Ni at 2.65 Å and 7 Zr (4 at 2.69, 1 at 2.77 and 2 at 2.78 Å).", "Formation energy: −0.465 eV per atom, from hcp Zr (space group P6_3/mmc) and ferromagnetic fcc Ni (space group Fm-3m).", "Magnetism: no moments. No lower state came from starting with parallel spins.", "Band gap (BEEF-vdW): none, so it is a metal. The density of states at the Fermi level, averaged over about 0.1 eV, is 0.68 per eV per atom."]}, "run_times": {"this_calculation": ["VASP, BEEF-vdW single point, 3 runs (4 atoms, light settings): from 32 s (320 k-points, spin-polarised) to 46 s (320 k-points) on 16 vCPUs, summing to 1.9 min.", "The learned potential PET-OMat, finite-difference Hessian to precondition DFT's relaxation, 2 runs (4 atoms): 13 to 17 s each on 4 vCPUs (Intel Xeon).", "VASP, BEEF-vdW relaxation, 2 runs (4 atoms): 3.1 min (270 k-points, 5 steps) and 7.3 min (1,600 k-points, 4 steps) on 16 vCPUs.", "VASP, BEEF-vdW single point with band energies (4 atoms, 648 k-points, bands at 261 k-points): 2.5 min on 16 vCPUs (AMD EPYC).", "Together these used 4.0 vCPU-hours."]}}